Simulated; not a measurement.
{"formula": "K3NdAs2S8", "space_group": "C2/c", "property": "phonon spectrum", "method": {"name": "harmonic phonons by finite displacements in r²SCAN+rVV10", "program": "Our DFT code for the forces and phonopy 4.13 for the interpolation, with our own scripts for the force constants and sums", "known_error": "In our tests of r²SCAN on insulators without moments, the highest optical frequency at Γ, without any longitudinal shift, was typically 1.3% from the measured one (91 crystals) and the entropy at 298 K 1.2% (62), with nine in ten within about 6 and 4%, but one soft polar mode was 30% too low."}, "notes": ["The force constants are from frozen waves at 6 distinct wavevectors, on a superlattice that is at least 17 Å across.", "The LO–TO splitting is from Born charges and ε∞ found by perturbation theory in our DFT code with r²SCAN.", "The optical frequencies at Γ are without the shift of the longitudinal modes.", "The sums over the modes are given whether or not the crystal survives to each temperature, and leave out anharmonicity and thermal expansion.", "The sums also lack the part of the 4f electrons that are held in the core.", "An instability between the calculated wavevectors could be missed, as could a weak one to a uniform strain.", "The Debye temperature is that of a Debye spectrum with the same mean frequency, and can lie far from the usual one, which rests on the sound waves.", "The dispersion's lines are in the reciprocal axes of the conventional cell, and run from Γ up to the wave that doubles the primitive cell. A point with * is interpolated, which is least sure for the lowest branches, and can make a real mode imaginary. At ζ = 0 the longitudinal modes have their shift for that direction.", "Wavevectors q are in the reciprocal axes of the conventional cell. After ≡ comes the shortest equivalent one.", "Our tests of these vibrations against measurement had no crystal with a partly filled 4f shell in the core.", "The remaining notes are on the crystal's structure and ground state.", "Nd is calculated as trivalent, with its 4f electrons held in the core, so their moment and levels are left out. Its PAW file is pslibrary's, regenerated with an added f projector that was set by agreement with VASP.", "The gap in r²SCAN+rVV10 is typically 20 to 30% too narrow, by our tests."], "values": {"has_imaginary_modes": false, "highest_frequency_cm-1": 469, "optical_frequencies_at_gamma_cm-1": [23, 36, 44, 49, 54, 56, 56, 64, 67, 69, 71, 74, 76, 80, 80, 83, 83, 83, 90, 96, 101, 103, 106, 109, 111, 115, 115, 118, 122, 124, 128, 128, 132, 136, 141, 142, 142, 144, 150, 151, 154, 157, 172, 173, 173, 186, 186, 188, 189, 202, 202, 205, 206, 214, 219, 222, 226, 228, 230, 234, 242, 249, 258, 260, 266, 381, 383, 385, 385, 398, 399, 406, 406, 407, 414, 417, 417, 442, 448, 450, 456], "highest_longitudinal_frequency_at_gamma_cm-1": 469, "frequencies_at_zone_boundary_cm-1": {"q = (1, 0, 0) ≡ (0, 1, 0)": [17, 21, 27, 29, 41, 41, 43, 50, 54, 60, 64, 67, 70, 73, 74, 78, 80, 82, 84, 85, 86, 92, 96, 100, 103, 108, 108, 114, 115, 118, 118, 119, 120, 125, 127, 128, 132, 140, 140, 143, 146, 150, 155, 163, 166, 166, 175, 176, 183, 188, 190, 192, 193, 205, 206, 209, 216, 220, 221, 225, 227, 230, 236, 244, 249, 259, 266, 267, 380, 384, 385, 386, 398, 398, 406, 407, 409, 415, 417, 418, 441, 447, 456, 469], "q = (1/2, 1/2, 0)": [23, 31, 31, 36, 39, 40, 43, 51, 53, 60, 63, 66, 69, 70, 75, 77, 82, 84, 85, 87, 89, 90, 99, 101, 104, 104, 106, 112, 114, 116, 118, 118, 125, 125, 127, 130, 134, 137, 142, 143, 147, 150, 158, 159, 164, 168, 170, 177, 178, 189, 190, 190, 196, 200, 211, 213, 219, 222, 224, 226, 230, 231, 231, 238, 255, 257, 263, 268, 381, 382, 385, 386, 398, 398, 406, 406, 412, 414, 419, 421, 445, 450, 451, 456], "q = (0, 0, 1/2)": [27, 27, 35, 35, 38, 38, 46, 46, 58, 58, 66, 66, 68, 68, 70, 70, 84, 84, 88, 88, 93, 93, 96, 96, 101, 101, 110, 110, 113, 113, 120, 120, 127, 127, 132, 132, 139, 139, 144, 144, 147, 147, 155, 155, 162, 162, 174, 174, 184, 184, 189, 189, 201, 201, 212, 212, 220, 220, 224, 224, 228, 228, 233, 233, 260, 260, 263, 263, 382, 382, 385, 385, 397, 397, 405, 405, 414, 414, 426, 426, 446, 446, 451, 451], "q = (1/2, 1/2, 1/2)": [28, 30, 32, 32, 40, 42, 46, 47, 56, 56, 63, 68, 69, 69, 72, 74, 81, 82, 86, 88, 88, 92, 96, 99, 101, 103, 110, 113, 113, 116, 121, 124, 126, 131, 131, 134, 134, 134, 136, 143, 144, 150, 156, 160, 162, 163, 170, 177, 185, 185, 188, 192, 197, 205, 206, 206, 215, 219, 221, 227, 228, 229, 233, 241, 254, 257, 264, 266, 381, 384, 384, 386, 397, 398, 404, 407, 411, 412, 422, 425, 444, 445, 453, 455], "q = (1, 0, 1/2) ≡ (0, 1, 1/2)": [30, 30, 34, 34, 41, 41, 49, 49, 57, 57, 64, 64, 67, 67, 76, 76, 80, 80, 86, 86, 97, 97, 99, 99, 106, 106, 109, 109, 111, 111, 120, 120, 126, 126, 129, 129, 135, 135, 140, 140, 145, 145, 164, 164, 166, 166, 170, 170, 184, 184, 189, 189, 197, 197, 213, 213, 219, 219, 225, 225, 228, 228, 233, 233, 260, 260, 263, 263, 381, 381, 386, 386, 398, 398, 405, 405, 415, 415, 420, 420, 444, 444, 456, 456]}, "dispersion_cm-1": {"(ζ, 0, 0)": {"ζ = 0": [0, 0, 0, 23, 36, 44, 49, 55, 56, 56, 64, 69, 69, 71, 74, 77, 79, 80, 83, 83, 83, 90, 96, 101, 105, 106, 109, 111, 115, 115, 118, 124, 127, 128, 131, 134, 136, 141, 142, 144, 145, 150, 152, 154, 157, 172, 173, 173, 186, 186, 188, 189, 203, 203, 205, 214, 219, 222, 223, 226, 228, 234, 236, 242, 249, 258, 261, 266, 381, 384, 385, 385, 398, 399, 406, 407, 413, 417, 417, 424, 442, 449, 450, 456], "ζ = 1/2*": [23, 31, 32, 36, 39, 41, 44, 46, 55, 58, 66, 66, 67, 70, 76, 77, 82, 82, 87, 88, 89, 89, 99, 101, 102, 105, 107, 112, 114, 117, 118, 118, 123, 125, 127, 130, 134, 136, 144, 144, 147, 149, 158, 160, 164, 166, 172, 177, 178, 188, 190, 190, 197, 199, 211, 214, 218, 222, 225, 226, 229, 230, 232, 238, 255, 256, 263, 268, 381, 382, 386, 386, 397, 398, 406, 406, 412, 414, 418, 424, 445, 446, 454, 456], "ζ = 1": [17, 21, 27, 29, 41, 41, 43, 50, 54, 60, 64, 67, 70, 73, 74, 78, 80, 82, 84, 85, 86, 92, 96, 100, 103, 108, 108, 114, 115, 118, 118, 119, 120, 125, 127, 128, 132, 140, 140, 143, 146, 150, 155, 163, 166, 166, 175, 176, 183, 188, 190, 192, 193, 205, 206, 209, 216, 220, 221, 225, 227, 230, 236, 244, 249, 259, 266, 267, 380, 384, 385, 386, 398, 398, 406, 407, 409, 415, 417, 418, 441, 447, 456, 469]}, "(0, ζ, 0)": {"ζ = 0": [0, 0, 0, 23, 44, 45, 49, 54, 56, 56, 64, 67, 69, 71, 75, 76, 79, 80, 83, 83, 88, 90, 100, 103, 104, 106, 109, 111, 115, 115, 118, 122, 124, 128, 128, 132, 136, 142, 142, 143, 145, 150, 151, 154, 157, 172, 173, 175, 186, 186, 188, 189, 202, 205, 206, 209, 214, 219, 222, 227, 228, 230, 234, 244, 249, 260, 266, 267, 381, 383, 385, 386, 398, 399, 406, 406, 407, 414, 417, 418, 442, 447, 456, 469], "ζ = 1/2*": [14, 15, 23, 26, 39, 42, 44, 53, 56, 59, 65, 68, 68, 72, 74, 75, 80, 81, 83, 84, 88, 91, 101, 101, 103, 106, 108, 112, 114, 116, 117, 122, 124, 126, 128, 131, 136, 138, 140, 144, 144, 151, 153, 160, 162, 168, 175, 175, 184, 187, 189, 190, 198, 206, 207, 207, 215, 219, 221, 226, 228, 229, 235, 244, 249, 260, 266, 267, 381, 384, 385, 386, 398, 399, 406, 407, 408, 414, 418, 418, 442, 447, 456, 469], "ζ = 1": [17, 21, 27, 29, 41, 41, 43, 50, 54, 60, 64, 67, 70, 73, 74, 78, 80, 82, 84, 85, 86, 92, 96, 100, 103, 108, 108, 114, 115, 118, 118, 119, 120, 125, 127, 128, 132, 140, 140, 143, 146, 150, 155, 163, 166, 166, 175, 176, 183, 188, 190, 192, 193, 205, 206, 209, 216, 220, 221, 225, 227, 230, 236, 244, 249, 259, 266, 267, 380, 384, 385, 386, 398, 398, 406, 407, 409, 415, 417, 418, 441, 447, 456, 469]}, "(0, 0, ζ)": {"ζ = 0": [0, 0, 0, 24, 36, 45, 49, 54, 56, 56, 64, 68, 69, 71, 74, 76, 79, 80, 83, 83, 83, 90, 96, 101, 103, 106, 109, 111, 115, 115, 118, 124, 125, 128, 132, 136, 137, 141, 142, 144, 147, 150, 153, 154, 157, 172, 173, 173, 186, 186, 188, 189, 202, 203, 205, 214, 215, 219, 222, 226, 228, 234, 235, 242, 249, 258, 265, 266, 381, 384, 385, 385, 398, 399, 406, 407, 411, 417, 417, 430, 442, 448, 450, 456], "ζ = 1/4*": [18, 20, 26, 35, 38, 46, 47, 47, 53, 58, 62, 63, 68, 71, 72, 77, 78, 82, 83, 86, 88, 92, 101, 101, 103, 105, 106, 108, 113, 115, 122, 123, 126, 128, 129, 135, 137, 140, 141, 144, 147, 151, 154, 157, 163, 164, 169, 176, 184, 187, 188, 189, 201, 202, 208, 213, 218, 219, 222, 225, 227, 233, 234, 236, 254, 260, 264, 265, 382, 383, 385, 386, 397, 398, 405, 407, 411, 416, 421, 429, 444, 447, 450, 454], "ζ = 1/2": [27, 27, 35, 35, 38, 38, 46, 46, 58, 58, 66, 66, 68, 68, 70, 70, 84, 84, 88, 88, 93, 93, 96, 96, 101, 101, 110, 110, 113, 113, 120, 120, 127, 127, 132, 132, 139, 139, 144, 144, 147, 147, 155, 155, 162, 162, 174, 174, 184, 184, 189, 189, 201, 201, 212, 212, 220, 220, 224, 224, 228, 228, 233, 233, 260, 260, 263, 263, 382, 382, 385, 385, 397, 397, 405, 405, 414, 414, 426, 426, 446, 446, 451, 451]}}, "density_of_states": {"bin_width_cm-1": 25, "percent_of_modes": [1, 8, 9, 11, 11, 11, 7, 7, 7, 6, 5, 0, 0, 0, 0, 7, 7, 3, 2]}, "mean_frequency_cm-1": 188, "mean_frequency_by_element_cm-1": {"K": 99, "Nd": 109, "As": 226, "S": 222}, "debye_temperature_of_the_mean_frequency_K": 361, "widest_gap_cm-1": 112, "branch_groups": [{"branches": 68, "range_cm-1": [0, 268], "kinetic_energy_percent": {"S": 53, "K": 26, "As": 11}}, {"branches": 4, "range_cm-1": [380, 387], "kinetic_energy_percent": {"S": 97}}, {"branches": 8, "range_cm-1": [397, 430], "kinetic_energy_percent": {"S": 65, "As": 34}}, {"branches": 4, "range_cm-1": [441, 469], "kinetic_energy_percent": {"S": 64, "As": 35}}], "zero_point_energy_meV_per_atom": 35.0, "vibrational_free_energy_meV_per_atom": {"50 K": 34, "100 K": 29, "200 K": 8, "298 K": -22, "600 K": -159, "1000 K": -400}, "vibrational_entropy_J_per_K_mol_atoms": {"50 K": 5.3, "100 K": 13.3, "200 K": 25.8, "298 K": 34.6, "600 K": 51.2, "1000 K": 63.7}, "isochoric_heat_capacity_J_per_K_mol_atoms": {"50 K": 8.2, "100 K": 15.0, "200 K": 20.8, "298 K": 22.8, "600 K": 24.4, "1000 K": 24.7}, "isochoric_specific_heat_at_298_K_J_per_g_K": 0.478, "mean_on_site_force_constant_N_per_m": {"K": 27, "Nd": 132, "As": 331, "S": 122}, "rms_displacement_along_one_axis_at_298_K_Å": {"K": 0.222, "Nd": 0.118, "As": 0.125, "S": 0.147}, "rms_displacement_along_one_axis_at_0_K_Å": {"K": 0.076, "Nd": 0.039, "As": 0.045, "S": 0.061}, "rms_displacement_by_axis_at_298_K_Å": {"K": {"a": 0.179, "b": 0.302, "c": 0.153}, "Nd": {"a": 0.118, "b": 0.122, "c": 0.121}, "As": {"a": 0.125, "b": 0.127, "c": 0.134}, "S": {"a": 0.145, "b": 0.156, "c": 0.146}}}, "structure": {"cell": {"a": 10.399, "b": 18.656, "c": 8.76, "beta": 116.27}, "sites": [["K", "4a", 0, 0, 0], ["K", "4e", 0, 0.2364, 0.25], ["K", "4e", 0, 0.4965, 0.25], ["Nd", "4e", 0, 0.7433, 0.25], ["As", "8f", 0.2189, 0.379, 0.1067], ["S", "8f", 0.0109, 0.3587, 0.5123], ["S", "8f", 0.1854, 0.1749, 0.6475], ["S", "8f", 0.2006, 0.1701, 0.0607], ["S", "8f", 0.2451, 0.0084, 0.8708]], "relaxed_in": "r²SCAN+rVV10", "starting_structure": "a measured one from the Crystallography Open Database"}, "ground_state": {"method": "r²SCAN+rVV10", "program": "our DFT code", "energy_above_hull_meV_per_atom": 0, "magnetic_order_without_4f_moments": "none"}, "notes_on_the_results": {"notes": ["The zone's boundary is listed only where a wave doubles the cell. The softest mode there has 47% of its kinetic energy on S, 21% on Nd, 20% on As and 13% on K."]}, "run_times": {"this_property": ["Our DFT code, r²SCAN+rVV10 single point, 202 runs: from 14 s (28 atoms, 32 k-points) to 4.0 min (56 atoms, 16 k-points) on 16 vCPUs, summing to 4.0 h.", "Our DFT code, r²SCAN DFPT permittivity and Born charges with their ground state (28 atoms, 3×3×3 k-mesh, 4×4×4 k-mesh for the field's response in a reduced basis): 10 min on 16 vCPUs (Intel Xeon).", "phonopy, phonon spectrum and thermal properties from given force constants (28 atoms): 22 s on 4 vCPUs (Intel Xeon).", "phonopy, phonon density of states from given force constants (28 atoms): 7 s on 4 vCPUs (Intel Xeon).", "phonopy, phonon dispersion from given force constants (28 atoms): 3 s on 4 vCPUs (Intel Xeon).", "Together these used 66 vCPU-hours."]}}